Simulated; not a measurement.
{"formula": "BaLaAgSe2S", "space_group": "Cmcm", "property": "point defect", "of": {"defect": "Mg on La's site"}, "method": {"name": "r²SCAN+rVV10 supercell at one k-point, searched from several starting structures in PBEsol, corrected for its size, and set against HSE06's band edges", "program": "VASP 6.6.1, with our DFT code for the band edges and the permittivity, and pydefect 0.10.1 for the correction", "known_error": "Twenty-four acceptors' levels were 0.26 eV from measured ones on average, and mostly too deep, and localised holes were up to 0.8 eV too deep; formation energies were 0.5 eV off for Schottky and Frenkel pairs, nearly all in halides, and a like calculation of neutral oxygen vacancies was 0.8 eV off."}, "notes": ["Charges from +1 to −1 were calculated, in a supercell of 48 atoms whose images lie 9.6 Å apart. There, at one mean-value k-point, away from Γ, VASP relaxed eight defect structures with PBEsol, and then, with r²SCAN+rVV10, the best at each charge that the defect held. A relaxation stops, often at its first step in the second functional, once it is predicted to gain under 4 meV more in the first or 8 meV in the second, and that gain is counted. One that runs out of steps may have up to 50 meV left. The size correction (after Kumagai and Oba) uses a static permittivity of 12.4 to 15.5 by axis.", "Only the nearest neighbours are listed, so longer bonds may be left out.", "The remaining notes are on the crystal's structure and ground state.", "r²SCAN+rVV10 puts Cu's and Ag's filled d levels too high, so such a compound's gap is typically 0.6 to 1.1 eV too narrow, and can close."], "caution": "Some of these results are doubtful; see the notes after them.", "structure": {"cell": {"a": 4.343, "b": 14.02, "c": 10.804}, "sites": [["Ag", "4c", 0, 0.4732, 0.25], ["Ba", "4c", 0, 0.7399, 0.25], ["La", "4a", 0, 0, 0], ["Se", "8f", 0, 0.3567, 0.0588], ["S", "4c", 0, 0.0755, 0.25]], "relaxed_in": "r²SCAN+rVV10", "starting_structure": "a calculated one from the Open Quantum Materials Database"}, "values": {"host_band_gap_eV": 2.31, "stable_charges": [0, -1], "further_charges_may_be_stable": true, "transition_levels": [{"charges": "0/-1", "above_valence_band_eV": 0.36, "below_conduction_band_eV": 1.95, "kind": "hole localised at the defect"}], "formation_energy_with_fermi_level_at_valence_band_top_eV": {"0": 1.45, "-1": 1.81}, "formation_energy_with_fermi_level_in_mid_gap_eV": 0.65, "growth_for_these_energies": {"favours_the_defect": "most", "chemical_potentials_from_elements_at_0_K_eV": {"Mg": -3.06, "La": -6.03}, "in_equilibrium_with": ["solid BaSe from the Materials Project", "solid BaSe₃ from the Materials Project", "solid MgS from the Materials Project", "solid BaAg₂Se₂ (structure by analogy)"]}, "unpaired_electrons": {"0": 1, "-1": 0}}, "ground_state": {"method": "r²SCAN+rVV10", "program": "our DFT code", "energy_above_hull_meV_per_atom": 0, "magnetic_order": "none"}, "notes_on_the_results": {"notes": ["Aligned by the mean electrostatic potential, HSE06's valence-band top lies 0.33 eV below r²SCAN+rVV10's, and its conduction-band bottom 0.12 eV above r²SCAN+rVV10's, whose gap is 1.86 eV with the supercell's settings. Unless it is said below, a deep level stays put while those edges move, so its depth changes by that edge's shift.", "At the level (0/−1) the hole is localised on a single Se (one with 1 Ag, 3 Ba, 1 La and 1 Mg neighbours). Its energy is taken from the orbital that it empties, in the distorted cell with that orbital filled, since r²SCAN would spread it out, and moves with the valence-band top from r²SCAN to HSE06. In our tests holes that spread this far over their neighbours came out 0.2 to 0.3 eV too deep in a cell of the usual size. It isn't known whether the defect can turn positive, since no starting structure put a second hole into the first one's distortion.", "At a charge of −1, it has 2 S at 2.75 to 2.79 Å, 4 Se at 2.89 to 2.93 Å and 4 Ag at 3.50 to 3.53 Å, where La had 2 S at 2.90 Å, 4 Se at 3.03 Å and 4 Ag at 3.49 Å. At a charge of 0 the defect has the localised hole. 37% of its orbital is on one Se, with 11% on one Ag and 11% on another Se nearby. The first Se's bond to Ag, of 2.64 Å, shortens by 0.02 Å, its bond to Mg, of 2.93 Å, lengthens by 0.49 Å, its bond to La, of 2.98 Å, lengthens by 0.07 Å, and its 3 bonds to Ba, of 3.35 to 3.49 Å, change by between −0.04 and +0.08 Å. The Se moves 0.25 Å relative to those neighbours.", "The following capture's numbers are only for information, and aren't settled, since the carrier is loosely trapped, and in GaN such a one's emission came out 0.8 eV too low. At a charge of 0 the defect can capture an electron from the conduction-band bottom, which frees 1.95 eV. The atoms then move, by 4.9 amu^½ Å in mass-weighted distance, and give 0.41 eV to phonons, so the emission peaks at 1.54 eV. Of that relaxation, 0.16 eV is the correction for the cell's size, mostly for the ions' polarisation beyond it. The motion and its forces are only those within the cell. By the forces that set off that motion, the phonons' mean energy is 15 meV, and so the Huang–Rhys factor is 27. That makes the band 0.19 eV wide at half its height in the cold, and 0.35 eV at 300 K. The two states' parabolas cross 1.4 eV up, which is the classical barrier to capture without light. Any error in HSE06's gap passes into these energies.", "Much of the conduction-band bottom lies on La, whose 4f levels r²SCAN+rVV10 misplaces, so the defect's levels are less sure than usual.", "With the Fermi level less than 0.50 eV below the conduction-band bottom its energy is below zero, so it would form until it had pushed the Fermi level back."]}, "run_times": {"this_property": ["Our DFT code, r²SCAN single point, 2 runs (12 atoms): 12 s (48 k-points) and 18 s (144 k-points) on 4 vCPUs (AMD EPYC).", "Our DFT code, r²SCAN single point with band energies (12 atoms, 48 k-points, bands at 52 k-points): 10 s on 16 vCPUs (AMD EPYC).", "Our DFT code, r²SCAN single point with band energies, 2 runs (12 atoms, 48 k-points): 13 s (bands at 16 k-points) and 14 s (bands at 8 k-points) on 4 vCPUs (AMD EPYC).", "Our DFT code, HSE06 single point with band energies (12 atoms, 48 k-points, bands at 2 k-points): 4.6 min on 16 vCPUs (Intel Xeon).", "Our DFT code, r²SCAN single point with band energies (12 atoms, 81 k-points, bands at 4 k-points): 21 s on 4 vCPUs (Intel Xeon).", "Our DFT code, r²SCAN DFPT Γ-point phonons, permittivity and Born charges with their ground state (12 atoms, 48 k-points, further k-points of its own for the field's response): 55 s on 16 vCPUs (AMD EPYC).", "pydefect, finite-size charge corrections, 15 runs: 2 to 5 s each on 4 vCPUs (AMD EPYC), summing to 40 s.", "Its runs, timed or not, include those on the perfect crystal, and any on an element, but not those behind its hull of competing phases."]}}